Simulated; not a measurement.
{"formula": "In7GeIrO8", "space_group": "F-43m", "property": "point defect", "of": {"defect": "O vacancy", "site": ["O", "16e", 0.6011, 0.6011, 0.6011]}, "method": {"name": "DD-RSH-CAM supercell at one k-point, with the atoms held where r²SCAN left them after a search in PBEsol, and corrected for its size", "program": "VASP 6.6.1, with our DFT code for the band gap and the permittivities, and pydefect 0.10.1 for the correction", "known_error": "Seven anion vacancies' levels were 0.2 eV from measured ones on average."}, "notes": ["Only the nearest neighbours are listed, so longer bonds may be left out.", "The remaining notes are on the crystal's structure and ground state.", "The gap of an oxide of Zn, Cd, In or tetravalent Sn in r²SCAN is often half the real one."], "caution": "Some of these results are doubtful; see the notes after them.", "structure": {"cell": {"a": 10.162}, "sites": [["In", "4a", 0, 0, 0], ["In", "24g", 0.5007, 0.25, 0.25], ["Ge", "4b", 0.5, 0.5, 0.5], ["Ir", "4c", 0.25, 0.25, 0.25], ["O", "16e", 0.6011, 0.6011, 0.6011], ["O", "16e", 0.8796, 0.8796, 0.8796]], "relaxed_in": "r²SCAN", "starting_structure": "a calculated one from the Materials Project"}, "values": {"host_band_gap_eV": 1.6, "stable_charges": [2, 0], "further_charges_may_be_stable": true, "transition_levels": [{"charges": "+2/0", "above_valence_band_eV": 1.54, "below_conduction_band_eV": 0.06}]}, "ground_state": {"method": "r²SCAN", "program": "our DFT code", "energy_above_hull_meV_per_atom": 0, "magnetic_order": "none"}, "notes_on_the_results": {"notes": ["Charges from +2 to −2 were calculated, in a supercell of 68 atoms whose images lie 10.2 Å apart. There, at one mean-value k-point, away from Γ, VASP relaxed ten defect structures with PBEsol, and then, with r²SCAN, the best at each charge that the defect held. A relaxation stops, often at its first step in the second functional, once it is predicted to gain under 4 meV more in the first or 8 meV in the second, and that gain is counted. One that runs out of steps may have up to 50 meV left. The size correction (after Kumagai and Oba) uses a static permittivity of 16.5. Of two sites it is on the one that is lowest at a charge of 0, by 0.21 eV in PBEsol. Its other charges were started only there, and on another site its levels may differ.", "VASP then ran DD-RSH-CAM on three of the defect's structures and on the perfect cell, with the atoms held. Those are the states that were stable in r²SCAN or might become so, and the hybrid hasn't tested any other charge. The valence-band top is the perfect cell's highest level, moved by r²SCAN's step from its k-point to the true top, and the gap of 1.6 eV is DD-RSH-CAM's by our DFT code. These values leave out spin–orbit coupling, which narrows the ground state's gap by 0.10 eV. DD-RSH-CAM's share of exact exchange falls from 100% at short range to 15% at long range, which is the inverse of the crystal's electronic permittivity, and is half way between at 0.4 Å. Where a band edge is made of d levels whose shell isn't full, DD-RSH-CAM's gap can be far too wide: by 1 to 3 eV in the monoxides from MnO to NiO (Liu et al., 2020, J. Phys.: Condens. Matter 32, 015502). In our tests it is 0.7 eV too wide in TiO₂, whose shell is empty, and in LiCoO₂, whose cobalt has no moment, it is 6.5 eV where HSE06 gives 4.2.", "As the Fermi level rises through the gap, the defect's charge goes from +2 to 0. (+2/0) lies 1.54 eV above the valence-band top and 0.06 eV below the conduction-band bottom. It takes more than one electron at once, but there the charge +1 lies 0.03 eV higher by a hydrogen-like estimate, so near that a negative U isn't shown. No negative state was found to be stable in the gap.", "Counting from the valence-band top, the study from r²SCAN's energies, in HSE06's gap of 1.4 eV, has (+2/0) at 1.19 eV. That puts (+2/0) 0.19 eV below HSE06's conduction-band bottom.", "At a charge of 0, its nearest Ge (at first 1.78 Å away) moves about 0.25 Å inwards. At a charge of +2, one Ge atom nearby moves 1.4 Å away from the site, and then has 3 O at 1.83 Å."]}, "run_times": {"this_property": ["Our DFT code, r²SCAN DFPT permittivity and Born charges with their ground state (17 atoms, 5×5×5 k-mesh, further k-points of its own for the field's response): 1.9 min on 16 vCPUs (AMD EPYC).", "Our DFT code, RPA@r²SCAN dielectric matrix at one q-point with its ground state (17 atoms, 4 k-points, 1,094 empty bands, 150 eV screening cutoff): 26 s on 16 vCPUs (AMD EPYC).", "Our DFT code, DD-RSH-CAM single point (17 atoms, 4×4×4 k-mesh): 53 s on 16 vCPUs (AMD EPYC).", "Our DFT code, HSE06 single point (17 atoms, 4×4×4 k-mesh): 34 s on 16 vCPUs (AMD EPYC).", "Our DFT code, r²SCAN single point with band energies (17 atoms, 4×4×4 k-mesh, bands at 4 k-points): 11 s on 4 vCPUs (AMD EPYC).", "Our DFT code, r²SCAN DFPT Γ-point phonons, permittivity and Born charges with their ground state (17 atoms, 5×5×5 k-mesh, further k-points of its own for the field's response): 2.2 min on 16 vCPUs (AMD EPYC).", "pydefect, finite-size charge corrections, 11 runs: 2 to 3 s each on 4 vCPUs (AMD EPYC), summing to 28 s.", "Its runs, timed or not, include those on the perfect crystal, and the semilocal search for the defect's structures."]}}